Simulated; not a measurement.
{"formula": "ZrNb2Al", "space_group": "Cmcm", "property": "Bader charges", "method": {"name": "r²SCAN, with Bader's analysis of the density", "program": "our DFT code", "known_error": "In our tests on over 100 crystals, our DFT code's and VASP's mean charges of an element differed by 0.01 e in the median, and by about 0.3 e at most, in perchlorates, where our DFT code's match a calculation with all the electrons."}, "notes": ["Sites are numbered by element in the order of the structure's list, and are given only where an element's atoms differ by 0.05 e or more.", "A Bader charge is not an oxidation state: in a salt it's usually smaller, and in an alloy it also counts how the atoms share the space.", "Our own script averages the atoms' charges, and gives any maximum of the density on a bond between two like atoms of a non-metal or metalloid to those atoms.", "Electrons between the atoms, as in an electride, count as an atom's unless the density has a maximum there."], "values": {"mean_charges_e": {"Zr": 1.09, "Nb": -0.04, "Al": -1.02}, "charges_of_unlike_sites_e": {"Nb1": -0.14, "Nb2": 0.07}, "mean_basin_volumes_Å3": {"Zr": 17.7, "Nb": 18.7, "Al": 21.0}}, "structure": {"cell": {"a": 4.286, "b": 20.581, "c": 3.453}, "sites": [["Zr", "4c", 0, 0.1973, 0.25], ["Nb", "4c", 0, 0.5569, 0.25], ["Nb", "4c", 0, 0.9375, 0.25], ["Al", "4c", 0, 0.339, 0.25]], "relaxed_in": "r²SCAN", "starting_structure": "a calculated one from the Alexandria database"}, "ground_state": {"method": "r²SCAN", "program": "our DFT code", "energy_above_hull_meV_per_atom": 65, "magnetic_order": "none"}, "run_times": {"this_property": ["Our DFT code, r²SCAN single point with Bader charges (8 atoms, 576 k-points): 44 s on 4 vCPUs (AMD EPYC)."]}}